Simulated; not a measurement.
{"formula": "Ca2Ag5Ga2", "space_group": "P4/mmm", "property": "plasma frequency and Fermi velocity", "method": {"name": "r²SCAN", "program": "The DFT code and BoltzTraP2 26.3.1", "known_error": "In our tests on 28 metals, its plasma frequencies missed the measured ones by 13% in the median and were mostly too high, most of all in the magnets Fe and FeSn, at 1.7 and 2.6 times the measured."}, "notes": ["BoltzTraP2 interpolated the bands from 1792 irreducible k-points. The sums over the Fermi surface are at 300 K, without spin–orbit coupling. The plasma frequency is Drude's, unscreened. All electrons are taken to have one mean free path λ, which isn't calculated. Correlations that make electrons heavier are left out."], "structure": {"cell": {"a": 4.437, "c": 9.371}, "sites": [["Ca", "1a", 0, 0, 0], ["Ca", "1b", 0, 0, 0.5], ["Ag", "1c", 0.5, 0.5, 0], ["Ag", "4i", 0, 0.5, 0.2226], ["Ga", "2h", 0.5, 0.5, 0.3665]], "relaxed_in": "r²SCAN", "starting_structure": "a calculated one from the Alexandria database"}, "values": {"plasma_frequency_eV": 5.82, "rms_fermi_velocity_1e5_m_per_s": 7.77, "resistivity_times_mean_free_path_1e-16_ohm_m2": 12.0, "lowest_plasma_frequency_eV": 4.66, "highest_plasma_frequency_eV": 6.33, "resistivity_times_mean_free_path_along_best_axis_1e-16_ohm_m2": 10.4, "resistivity_times_mean_free_path_along_worst_axis_1e-16_ohm_m2": 17.3}, "ground_state": {"method": "r²SCAN", "program": "dft", "energy_above_hull_meV_per_atom": 81, "magnetic_order": "none"}, "notes_on_the_results": {"notes": ["The plasma frequency is 6.33 eV in the ab plane and 4.66 along c, with a root mean square of 5.82. On their own k-mesh, these sums have 0.44 states per eV and atom at the Fermi level.", "The resistivity times λ is 10.4 × 10⁻¹⁶ Ω m² in the ab plane and 17.3 along c, with a harmonic mean of 12.0."]}, "run_times": {"this_property": ["r²SCAN single point with band energies (9 atoms, 294 k-points, bands at 50 k-points): 19 s on 4 vCPUs (AMD EPYC).", "r²SCAN single point with band energies, 9 runs (9 atoms, 294 k-points): from 11 s (bands at 288 k-points) to 22 s (bands at 896 k-points) on 16 vCPUs, summing to 2.4 min.", "BoltzTraP2, band interpolation and Boltzmann transport, 5 runs (9 atoms, 7 bands): from 14 s (50 irreducible k-points) to 33 s (1,792 irreducible k-points) on 4 vCPUs, summing to 1.9 min.", "Together these used 47 vCPU-minutes."]}}